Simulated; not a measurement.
{"formula": "InAlVCl6", "space_group": "P-31c", "property": "effective masses", "method": {"name": "r²SCAN+U+rVV10 without spin–orbit coupling or phonons, as the bare bands' conductivity masses, averaged over each edge's carriers at 300 K", "program": "The DFT code and BoltzTraP2 26.3.1"}, "notes": ["A carrier's mass is the harmonic mean over directions.", "The distance to the next band is the least at one k-point, among the states within 0.1 eV of the edge.", "The masses are averaged over magnetic domains.", "Spin–orbit coupling on its heavy atoms can change the masses markedly.", "The moments are held in their order, which a real crystal may have lost at 300 K. Another order, even of nearly the same energy, can halve or double a heavy mass.", "These masses can depend strongly on the U, and with the same U two codes differed by a quarter in one of our tests. Real carriers in such a crystal may hop as small polarons, which are left out.", "The remaining notes are on the crystal's structure and ground state.", "In our tests on five chlorides and bromides, the gap in r²SCAN with a U was up to 1.5 eV too narrow.", "r²SCAN+U+rVV10 can choose the wrong magnetic order, or give one to a crystal that really has none."], "caution": "Some of these results are doubtful; see the notes after them.", "values": {"electron_mass_mₑ": 1.4, "electron_masses_by_direction_mₑ": {"in the ab plane": 1.8, "along c": 0.9}, "electron_density_of_states_mass_mₑ": 2.7, "effective_density_of_conduction_states_at_300_K_per_cm3": 1.1e+20, "distance_to_the_next_conduction_band_of_its_spin_eV": 0.0, "hole_mass_mₑ": 16, "hole_masses_by_direction_mₑ": {"in the ab plane": 30, "along c": 8.7}, "hole_density_of_states_mass_mₑ": 11, "effective_density_of_valence_states_at_300_K_per_cm3": 9.7e+20, "distance_to_the_next_valence_band_of_its_spin_eV": 0.0}, "structure": {"cell": {"a": 6.244, "c": 14.018}, "sites": [["In", "2b", 0, 0, 0], ["Al", "2c", "1/3", "2/3", 0.25], ["V", "2d", "2/3", "1/3", 0.25], ["Cl", "12i", 0.018, 0.3735, 0.1537]], "relaxed_in": "r²SCAN+U+rVV10 (U = 1 eV on V)", "starting_structure": "a calculated one from the Alexandria database"}, "ground_state": {"method": "r²SCAN+U+rVV10", "program": "dft", "energy_above_hull_meV_per_atom": 52, "magnetic_order": "antiferromagnetic"}, "notes_on_the_results": {"notes": ["The magnetic cell is twice as large as the crystal's primitive cell. That folds the bands, so the next band can be the same one, brought from another wavevector.", "A check of the slopes at some points suggests that the interpolation makes the holes about 12% too heavy."], "on_the_method": {"known_error": "We have no test on magnets or on bands as narrow as its holes', whose masses depend strongly on the functional and the U, and whose real carriers often hop as small polarons."}}, "run_times": {"this_property": ["r²SCAN+U+rVV10 single point with band energies, 7 runs (36 atoms, 54 k-points, spin-polarised): from 39 s (bands at 2 k-points) to 7.2 min (bands at 320 k-points) on 16 vCPUs, summing to 28 min.", "BoltzTraP2, band interpolation and Boltzmann transport (36 atoms, 24 bands, 512 irreducible k-points): 11 s on 4 vCPUs (Intel Xeon).", "Together these used 7.4 vCPU-hours."]}}